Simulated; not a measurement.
{"formula": "Li2CN2", "space_group": "I4/mmm", "property": "point defect", "of": {"defect": "O on N's site"}, "method": {"name": "r²SCAN supercell at one k-point, searched from several starting structures in PBEsol, corrected for its size, and set against HSE06's band edges", "program": "VASP 6.6.1, with our DFT code for the band edges and the permittivity, and pydefect 0.10.1 for the correction"}, "notes": ["Charges from +1 to −1 were calculated, in a supercell of 80 atoms whose images lie 10.3 Å apart. There, at one mean-value k-point, away from Γ, VASP relaxed ten defect structures with PBEsol, and then, with r²SCAN, the best at each charge that the defect held. A relaxation stops, often at its first step in the second functional, once it is predicted to gain under 4 meV more in the first or 8 meV in the second, and that gain is counted. One that runs out of steps may have up to 50 meV left. The size correction (after Kumagai and Oba) uses a static permittivity of 4.0 to 7.0 by axis.", "The remaining notes are on the crystal's structure and ground state.", "The gap in r²SCAN is typically 20 to 30% too narrow, by our tests."], "caution": "Some of these results are doubtful; see the notes after them.", "values": {"host_band_gap_eV": 4.89, "stable_charges": [1, 0, -1], "transition_levels": [{"charges": "+1/0", "above_valence_band_eV": 2.88, "below_conduction_band_eV": 2.01}, {"charges": "0/-1", "above_valence_band_eV": 3.58, "below_conduction_band_eV": 1.31}], "formation_energy_with_fermi_level_at_valence_band_top_eV": {"+1": -0.21, "0": 2.67, "-1": 6.25}, "formation_energy_with_fermi_level_in_mid_gap_eV": 2.23, "growth_for_these_energies": {"favours_the_defect": "most", "chemical_potentials_from_elements_at_0_K_eV": {"O": -4.18, "N": -1.03}, "in_equilibrium_with": ["elemental C", "N₂ gas at 1000 K and 1 bar", "solid Li₂O from the Materials Project"]}, "unpaired_electrons": {"+1": 0, "0": 1, "-1": 0}, "capture_of_a_carrier": {"charge_before": 0, "captures": "hole", "zero_phonon_line_eV": 2.88, "relaxation_energy_eV": 2.35, "mean_phonon_energy_meV": 82, "huang_rhys_factor": 28.8, "classical_barrier_to_nonradiative_capture_eV": 0.03, "emission_peak_if_radiative_eV": null, "emission_width_at_300_K_eV": null}}, "structure": {"cell": {"a": 3.656, "c": 8.705}, "sites": [["Li", "4d", 0, 0.5, 0.25], ["C", "2a", 0, 0, 0], ["N", "4e", 0, 0, 0.141]], "relaxed_in": "r²SCAN", "starting_structure": "a measured one from the Crystallography Open Database"}, "ground_state": {"method": "r²SCAN", "program": "our DFT code", "energy_above_hull_meV_per_atom": 0, "magnetic_order": "none"}, "notes_on_the_results": {"notes": ["Aligned by the mean electrostatic potential, HSE06's valence-band top lies 0.53 eV below r²SCAN's, and its conduction-band bottom 0.29 eV above r²SCAN's, whose gap is 4.07 eV with the supercell's settings. Unless it is said below, a deep level stays put while those edges move, so its depth changes by that edge's shift.", "At a charge of +1, it has 1 C at 1.22 Å, where N had 1 C at 1.23 Å. At a charge of 0, with one unpaired electron and 91% of the atoms' spin on one C, one N and one O, it has 1 C at 1.32 Å and 4 Li at 2.02 to 2.06 Å, where N had 1 C at 1.23 Å and 4 Li at 2.06 Å. At a charge of −1, it has 1 C at 1.41 Å and 4 Li at 1.90 to 1.98 Å, where N had 1 C at 1.23 Å and 4 Li at 2.06 Å.", "At a charge of 0 the defect can capture a hole from the valence-band top, which frees 2.88 eV. The atoms then move, by 2.2 amu^½ Å in mass-weighted distance, and give 2.35 eV to phonons, so the emission peaks at 0.54 eV. Of that relaxation, 0.32 eV is the correction for the cell's size, mostly for the ions' polarisation beyond it. The motion and its forces are only those within the cell. By the forces that set off that motion, the phonons' mean energy is 82 meV, and so the Huang–Rhys factor is 29. That makes the band 1.03 eV wide at half its height in the cold, and 1.07 eV at 300 K. The two states' parabolas cross 0.03 eV up, which is the classical barrier to capture without light. Any error in HSE06's gap passes into these energies. Stiff modes rule the phonons' mean energy, so the Huang–Rhys factor is a lower bound. By these energies so much of what the capture frees goes to phonons that it would hardly give light, so its peak and width are only for information. The hole is taken from its band's edge, though by this method it first traps itself in this crystal, by 0.26 eV, which would lower the zero-phonon line by as much. In our tests in GaN, this method's emission peaks were 0.15 to 0.9 eV too low.", "N₂ and O₂ are taken as no richer than at 1000 K and 1 bar, and all else is at 0 K. With the Fermi level less than 0.21 eV above the valence-band top its energy is below zero, so it would form until it had pushed the Fermi level back.", "Only the nearest neighbours are listed, so longer bonds may be left out. HSE06 often makes so wide a gap too narrow, by a few tenths of an eV or, in the widest, by over 2 eV, so levels may lie further from one edge or both than is given, and one just inside the true gap may be missed. The edges' error also passes into the formation energies of charged states, and of those with a shallow or localised carrier.", "The remaining notes are on the crystal's structure and ground state.", "Learned potentials relaxed some other structures of this formula and put them higher, and DFT didn't calculate them, so one may still be lower."], "on_the_method": {"known_error": "Twenty donors' levels were 0.15 eV from measured ones on average, but the seven deeper than 0.1 eV were 0.4 off and the worst 1.4; formation energies were 0.5 eV off for Schottky and Frenkel pairs, nearly all in halides, and a like calculation of neutral oxygen vacancies was 0.8 eV off."}}, "run_times": {"this_property": ["Our DFT code, r²SCAN single point (5 atoms, 147 k-points): 4 s on 4 vCPUs (AMD EPYC).", "Our DFT code, HSE06 single point with band energies (5 atoms, 75 k-points, bands at 1 k-point): 4 s on 16 vCPUs (AMD EPYC).", "Our DFT code, r²SCAN single point with band energies (5 atoms, 432 k-points, bands at 4 k-points): 5 s on 4 vCPUs (AMD EPYC).", "Our DFT code, r²SCAN DFPT Γ-point phonons, permittivity and Born charges with their ground state (5 atoms, 147 k-points, further k-points of its own for the field's response): 12 s on 4 vCPUs (AMD EPYC).", "pydefect, finite-size charge corrections, 11 runs: 2 to 4 s each on 4 vCPUs (AMD EPYC), summing to 35 s.", "Its runs, timed or not, include those on the perfect crystal, and any on an element, but not those behind its hull of competing phases."]}}